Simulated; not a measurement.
{"formula": "BaPd(PO4)2", "space_group": "R-3", "property": "relaxed structure and formation energy", "method": {"name": "r²SCAN", "program": "dft", "known_error": "On oxides and halides in our tests, it missed measured formation enthalpies by 0.07 eV per atom and volumes by 1% on average. Its competing phases and elements may have used any of our builds. Put on one zero, their energies agreed within 0.13 meV per atom in nine of ten, but about one magnetic run in fifty ended in another state."}, "notes": ["A learned potential took the relaxation's first steps, and DFT finished it. No distortion of lower symmetry was looked for, except any that an order of spins or orbitals brings, so the crystal may be unstable against one.", "The hull is built from a list of measured and predicted phases of these elements, in the same method. Most of those were relaxed by a learned potential and then loosely by DFT, which in a few left the potential's cell as it was.", "In our tests the cohesive energies of 22 transition metals missed by 0.4 eV per atom on average, and a compound carries its elements' errors in proportion.", "A label such as O1 counts that element's sites, in the structure's order.", "The formation energy is relative to bcc Ba, fcc Pd (ferromagnetic in r²SCAN, unlike the real metal; the moments lower that metal by about 10 meV per Pd atom), black P (measured enthalpies usually start from red P or else from white P, which lies higher) and O₂ molecules.", "In our tests on compounds of Rh, Ir, Pd, Pt or Au with oxygen or a halogen, the gap in r²SCAN was typically 30 to 50% narrower than HSE06's, which may itself be too wide."], "values": {"formation_energy_eV_per_atom": -2.172, "energy_above_hull_meV_per_atom": 2, "cohesive_energy_eV_per_atom": 5.14, "band_gap_eV": 2.0, "gap_is_direct": false, "least_direct_gap_eV": 2.04, "density_g_per_cm3": 4.75, "volume_Å3_per_atom": 12.62, "magnetic_order": "none", "dimensions_of_bonding": 3, "is_polar": false, "nearest_neighbours_Å": {"P–O": 1.52, "Pd–O": 1.99, "Ba–O": 2.84}, "neighbours": {"Ba": "12 O (6 at 2.84 and 6 at 3.15 Å)", "Pd": "6 O at 1.99 Å [PdO₆ octahedron]", "P": "4 O (1 at 1.52 and 3 at 1.55 Å)", "O1": "1 P at 1.52 Å and 3 Ba at 2.84 Å", "O2": "1 P at 1.55 Å, 1 Pd at 1.99 Å (P–O–Pd 130°) and 1 Ba at 3.15 Å"}, "shortest_distances_of_other_pairs_Å": {"Ba–P": 3.52}, "lowest_mixture_of_other_formulas": [{"formula": "BaPdP2O7", "space_group": "Pnma", "share_of_atoms": 0.917, "formation_energy_eV_per_atom": -2.37, "structure_is_from": "the Materials Project"}, {"formula": "O2", "space_group": "C2/m", "share_of_atoms": 0.083, "formation_energy_eV_per_atom": -0.028, "structure_is_from": "the Materials Project"}], "energy_above_that_mixture_meV_per_atom": 2}, "structure": {"cell": {"a": 4.775, "c": 23.017}, "sites": [["Ba", "3a", 0, 0, 0], ["Pd", "3b", 0, 0, 0.5], ["P", "6c", 0, 0, 0.2383], ["O", "6c", 0, 0, 0.3044], ["O", "18f", 0.0143, 0.3653, 0.8853]], "relaxed_in": "r²SCAN", "before_relaxation": {"source": "a calculated one from the Alexandria database", "space_group": "R-3", "cell": {"a": 4.847, "c": 23.495}, "sites": [["Ba", "3a", 0, 0, 0], ["Pd", "3b", 0, 0, 0.5], ["P", "6c", 0, 0, 0.2379], ["O", "6c", 0, 0, 0.3033], ["O", "18f", 0.0154, 0.3675, 0.8855]]}}, "notes_on_the_results": {"notes": ["Through its 12 O, Ba shares edges with 6 Ba and 6 P, and corners with 6 Pd. Through its 6 O, Pd shares corners with 6 Ba and 6 P. Through its 4 O, P shares edges with 3 Ba, and corners with 3 Pd.", "Another structure of this formula, one from OQMD in space group C2/m, lies 1 meV per atom below the crystal, which counts as a tie, and its volume is about 6% larger.", "No moments survive from a start with parallel spins.", "The band gap is indirect, from the zone-boundary point k = (0.5, 0, 0.5) to a point near k = (0.36, 0.06, 1.34). At their nearest, the two edges' k-points lie 0.29 Å⁻¹ apart. The least direct gap lies at a point near k = (0.43, 0.07, 1). Here k is in the reciprocal axes of the conventional cell."]}, "run_times": {"relaxation_and_ground_state": ["The learned potential PET-MAD, first guess at the structure, which DFT may not use (12 atoms): 12 s on 4 vCPUs (AMD EPYC).", "r²SCAN single point, 2 runs (12 atoms): 10 s (64 k-points, spin-polarised) and 15 s (256 k-points) on 4 vCPUs (AMD EPYC).", "r²SCAN relaxation (12 atoms, 64 k-points, 5 steps): 11 s on 4 vCPUs (AMD EPYC).", "r²SCAN single point with band energies, 3 runs (12 atoms, 64 k-points): from 7 s (bands at 19 k-points) to 16 s (bands at 76 k-points) on 4 vCPUs (AMD EPYC), summing to 39 s.", "Together these used 5.8 vCPU-minutes."]}}